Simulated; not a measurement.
{"material": "amorphous SiO₂/largely crystalline HfO₂ with an oxide layer of 50% Al and 50% Y", "family": "dipole layers between amorphous silica and largely crystalline hafnia", "design": {"dopant": "Y", "codopant": "Al", "share": 50}, "added_cations_1e14_per_cm2": {"Al": 3.63, "Y": 3.63}, "method": "Learned potentials made this structure. NEP89 quenched the two films, and PET-MAD relaxed them, and then, with every mass set to 25 u, melted the middle of the stack at 5000 K, held it at 3200 K for 4.5 ps, cooled it to 1400 K in 9 ps and then to 100 K, and relaxed it. r²SCAN at 500 eV (PAW, Γ point, dipole correction) then relaxed it for up to 12 steps, towards 0.12 eV/Å. Atoms tagged 0 stayed where the potentials put them, and those tagged 2 moved as one body. The undoped stacks' and crystalline oxides' values were calculated beforehand in the DFT code, with the same PAW files. A threshold shift is the vacuum step of a blank, which is the same stack with a layer of HfO₂, less this stack's.", "check_against_measurements": "This method missed its check: for six elements, differences between mean shifts were 0.32 V off, where 0.25 was allowed and predicting no change gives 0.44. That supports a large change's direction, and not its size. The other quantities are unchecked. Measured with Al alone, in other stacks: +40 mV for each 10¹⁴/cm² (Suarez-Segovia et al., IEEE Electron Device Letters), and +0.12 V for 0.56 nm of its oxide (Zheng et al., IEEE Transactions on Electron Devices, 2022). Measured with Y alone, in other stacks: −0.14 V for 0.1 nm of its oxide, and −0.22 V for 0.7 nm (Zheng et al., IEEE Transactions on Electron Devices, 2022).", "limits": "There is no silicon channel, gate metal or fixed charge, and the layer was put at the interface by hand. The potentials have no explicit long-range electrostatics. PET-MAD's energies favour large dipoles more than r²SCAN's do, so it probably exaggerates differences between layers. The slab's free faces can set its gap. The melt's height is fixed by an assumed volume for each oxide, which the added thickness mostly repeats.", "note": "This is one small glass. Its step scatters from glass to glass by 0.6 to 1.2 V, depending on the layer, so only the mean of many is a prediction. A state's shares are as the DFT code divides it among the atoms, and another division would give other shares.", "zero_of_the_shifts": "The blank only adds HfO₂ to HfO₂, which should shift nothing, yet its vacuum step lies 0.26 ± 0.05 V from that of the stack with no layer, for an unknown cause. So the zero of these shifts is unsure by about that much, and those from the blank were mostly more negative than the measured ones. This layer's mean shift is negative from the blank and positive from the stack with no layer, so the calculation doesn't show which way it moves a threshold.", "threshold_shift_of_all_cells_V": {"mean": -0.181, "standard_error": 0.07, "cells": 128, "mean_from_the_stack_with_no_layer": 0.084}, "r2SCAN": {"vacuum_step_hafnia_less_silica_eV": -0.884, "slab_gap_eV": 4.242, "highest_filled_state_shares": {"O": 0.95, "Si": 0.0, "Hf": 0.05, "Y": 0.0, "Al": 0.0}, "lowest_empty_state_shares": {"O": 0.36, "Si": 0.01, "Hf": 0.53, "Y": 0.1, "Al": 0.01}, "threshold_shift_V": -0.776, "largest_force_left_eV_per_angstrom": 0.087, "dopants": {"Al": {"effective_coordination_number": 4.21, "oxygen_bond_angstrom": 1.777, "share_of_its_oxygens_on_Si": 0.13, "share_of_its_oxygens_on_Hf": 0.8}, "Y": {"effective_coordination_number": 4.9, "oxygen_bond_angstrom": 2.257, "share_of_its_oxygens_on_Si": 0.5, "share_of_its_oxygens_on_Hf": 0.61}}, "Si_O_Si_bridges": 41, "oxygens_on_one_Si": 14, "O_O_bonds": 0}, "structure_from_the_learned_potentials": {"cell_angstrom": [10.5, 10.5, 29.0], "elements": "O O O O O O Si O O O O Si O Si O O O O O O Si Si O O O Si O O Si Si O O Si O O O Si Si O O O Si O Si O Si O O O O O Si Si Si O O Si Si O Si O Si O Si O O O Si O O O Si O Hf Hf O O Hf O Hf Hf O O Hf O O Hf O O O O O Hf Hf Hf O O O O O O Hf O Hf O O O Hf O Hf O Hf Hf Hf O O Hf O O O O O O Hf O O O O O O O O Hf O O O Hf Hf O O Hf Hf O O O Y O O O O O O O Al O Al Al Y O Y O O Y Al", "tags": "01110010100100101010101110010100001011001011010001100111001001001101110112221122112222222111111122212222122211122111112121111222112112212122211111111111111111111111", "positions_angstrom": [[5.513, 0.102, 5.697], [9.422, 0.674, 9.917], [10.09, 7.459, 12.506], [6.154, 6.901, 10.418], [1.048, 9.253, 6.461], [4.401, 6.578, 8.585], [4.329, 3.783, 9.832], [0.268, 1.223, 5.656], [4.924, 2.886, 11.069], [9.171, 1.807, 7.642], [7.974, 6.078, 5.528], [1.561, 1.133, 14.726], [6.774, 4.021, 6.506], [9.333, 6.546, 8.27], [8.151, 0.35, 12.33], [2.059, 8.61, 8.774], [8.569, 8.838, 10.746], [5.366, 3.629, 8.588], [9.494, 6.592, 9.875], [2.837, 3.448, 9.148], [5.094, 7.682, 9.508], [8.251, 4.642, 6.306], [3.998, 5.185, 10.65], [7.988, 6.45, 11.982], [1.664, 4.741, 14.773], [6.03, 10.327, 8.711], [4.247, 4.987, 6.543], [6.714, 0.145, 10.145], [10.263, 1.562, 8.795], [2.375, 8.318, 10.306], [8.074, 7.434, 7.715], [4.642, 2.486, 6.289], [9.298, 1.867, 6.022], [9.106, 3.44, 5.584], [2.949, 1.773, 15.107], [2.879, 0.58, 6.196], [5.418, 3.372, 12.582], [2.611, 5.619, 11.407], [4.71, 0.629, 8.171], [7.489, 8.835, 5.601], [1.236, 0.675, 13.176], [4.408, 0.924, 6.58], [1.862, 6.811, 10.578], [2.334, 0.324, 11.988], [7.22, 0.104, 7.658], [5.618, 9.635, 16.585], [5.75, 8.758, 8.474], [9.016, 5.047, 7.696], [2.831, 7.26, 6.64], [2.253, 1.61, 10.996], [1.711, 9.462, 11.261], [1.318, 0.357, 6.576], [1.547, 7.996, 7.367], [1.756, 3.015, 10.314], [5.828, 10.267, 15.039], [1.694, 4.256, 11.386], [7.268, 7.373, 6.282], [4.265, 6.544, 6.963], [6.465, 2.351, 13.286], [5.257, 3.793, 6.975], [1.049, 0.831, 8.113], [6.34, 6.371, 11.931], [5.643, 7.14, 6.321], [7.098, 10.354, 6.046], [3.673, 10.332, 12.708], [4.003, 8.388, 10.497], [0.276, 7.023, 7.65], [8.237, 10.441, 10.777], [5.82, 7.391, 13.043], [0.316, 2.842, 9.609], [8.124, 0.929, 5.384], [9.107, 7.4, 11.219], [0.745, 2.575, 19.315], [0.443, 1.862, 23.185], [0.443, 7.117, 23.184], [5.696, 3.015, 23.607], [10.309, 9.155, 17.437], [5.517, 6.192, 16.675], [9.197, 8.267, 23.608], [9.194, 9.702, 22.08], [7.445, 0.097, 19.26], [4.182, 3.612, 13.575], [2.188, 8.265, 23.61], [7.443, 7.118, 23.188], [7.442, 0.613, 21.599], [3.942, 0.613, 21.597], [2.193, 4.451, 22.087], [5.694, 8.266, 23.616], [9.194, 5.824, 23.557], [3.085, 7.629, 18.674], [1.248, 0.743, 17.664], [6.951, 9.83, 17.459], [4.143, 0.314, 19.429], [3.643, 3.652, 15.487], [7.429, 5.796, 19.421], [7.098, 5.508, 15.601], [7.446, 3.339, 21.792], [3.943, 5.864, 21.602], [0.446, 5.856, 21.604], [7.143, 4.306, 18.025], [0.445, 3.33, 21.794], [3.942, 7.115, 23.188], [5.69, 0.575, 23.554], [2.192, 9.7, 22.078], [2.309, 7.897, 14.918], [0.443, 8.58, 21.785], [2.196, 5.823, 23.558], [5.695, 4.456, 22.082], [3.591, 2.148, 18.695], [5.348, 3.291, 18.402], [9.738, 7.349, 15.462], [5.693, 9.703, 22.084], [9.197, 4.453, 22.086], [8.032, 3.75, 16.272], [5.591, 4.584, 20.003], [9.177, 4.758, 19.935], [0.386, 4.752, 18.913], [2.202, 10.151, 19.795], [2.191, 3.012, 23.615], [9.052, 1.081, 18.261], [3.944, 3.338, 21.798], [4.185, 4.927, 17.756], [5.739, 6.76, 18.635], [3.842, 6.059, 19.452], [5.233, 8.113, 16.076], [9.192, 0.572, 23.552], [3.944, 8.586, 21.799], [0.442, 0.606, 21.6], [9.83, 3.962, 17.208], [9.194, 9.854, 20.03], [7.442, 5.865, 21.604], [0.557, 6.441, 17.887], [9.823, 0.497, 16.456], [9.194, 3.014, 23.612], [5.691, 5.824, 23.556], [5.426, 3.17, 16.354], [7.444, 1.869, 23.181], [0.253, 0.6, 19.489], [7.442, 8.587, 21.797], [2.192, 0.57, 23.55], [3.942, 1.865, 23.183], [7.392, 0.799, 14.133], [2.225, 4.836, 19.854], [6.042, 1.56, 19.146], [4.076, 5.756, 15.326], [0.245, 8.784, 14.099], [8.363, 6.976, 18.199], [4.267, 10.112, 17.432], [0.326, 2.052, 15.302], [9.381, 4.291, 14.798], [6.176, 4.818, 12.326], [5.704, 9.677, 19.977], [8.112, 1.811, 15.747], [9.752, 7.457, 17.27], [9.029, 10.091, 14.835], [0.454, 3.863, 15.736], [1.967, 2.314, 18.066], [2.084, 8.929, 17.34], [1.9, 3.593, 16.923], [4.349, 8.659, 13.884], [1.234, 10.219, 15.466], [2.942, 6.338, 12.804], [8.636, 6.121, 14.13], [2.564, 6.187, 14.5]]}, "structure_after_r2SCAN": {"cell_angstrom": [10.5, 10.5, 29.0], "elements": "O O O O O O Si O O O O Si O Si O O O O O O Si Si O O O Si O O Si Si O O Si O O O Si Si O O O Si O Si O Si O O O O O Si Si Si O O Si Si O Si O Si O Si O O O Si O O O Si O Hf Hf O O Hf O Hf Hf O O Hf O O Hf O O O O O Hf Hf Hf O O O O O O Hf O Hf O O O Hf O Hf O Hf Hf Hf O O Hf O O O O O O Hf O O O O O O O O Hf O O O Hf Hf O O Hf Hf O O O Y O O O O O O O Al O Al Al Y O Y O O Y Al", "tags": "01110010100100101010101110010100001011001011010001100111001001001101110112221122112222222111111122212222122211122111112121111222112112212122211111111111111111111111", "positions_angstrom": [[5.513, 0.102, 5.697], [9.43, 0.664, 9.897], [10.121, 7.513, 12.434], [6.185, 6.888, 10.375], [1.048, 9.253, 6.461], [4.401, 6.578, 8.585], [4.328, 3.767, 9.823], [0.268, 1.223, 5.656], [4.936, 2.858, 11.034], [9.171, 1.807, 7.642], [7.974, 6.078, 5.528], [1.593, 1.181, 14.643], [6.774, 4.021, 6.506], [9.333, 6.546, 8.27], [8.179, 0.347, 12.286], [2.059, 8.61, 8.774], [8.553, 8.837, 10.678], [5.366, 3.629, 8.588], [9.505, 6.58, 9.862], [2.837, 3.448, 9.148], [5.106, 7.674, 9.503], [8.251, 4.642, 6.306], [4.014, 5.171, 10.639], [8.017, 6.466, 11.943], [1.668, 4.817, 14.671], [6.03, 10.327, 8.711], [4.247, 4.987, 6.543], [6.71, 0.153, 10.138], [10.263, 1.562, 8.795], [2.384, 8.288, 10.297], [8.074, 7.434, 7.715], [4.642, 2.486, 6.289], [9.298, 1.867, 6.022], [9.106, 3.44, 5.584], [2.983, 1.826, 15.004], [2.879, 0.58, 6.196], [5.435, 3.382, 12.523], [2.625, 5.608, 11.384], [4.71, 0.629, 8.171], [7.489, 8.835, 5.601], [1.261, 0.691, 13.104], [4.408, 0.924, 6.58], [1.87, 6.775, 10.523], [2.357, 0.321, 11.929], [7.22, 0.104, 7.658], [5.631, 9.669, 16.468], [5.75, 8.758, 8.474], [9.016, 5.047, 7.696], [2.831, 7.26, 6.64], [2.258, 1.589, 10.924], [1.726, 9.432, 11.257], [1.318, 0.357, 6.576], [1.547, 7.996, 7.367], [1.752, 3.013, 10.301], [5.835, 10.296, 14.927], [1.71, 4.243, 11.386], [7.268, 7.373, 6.282], [4.265, 6.544, 6.963], [6.473, 2.363, 13.231], [5.257, 3.793, 6.975], [1.049, 0.831, 8.113], [6.374, 6.362, 11.888], [5.643, 7.14, 6.321], [7.098, 10.354, 6.046], [3.712, 10.367, 12.631], [4.011, 8.363, 10.499], [0.276, 7.023, 7.65], [8.238, 10.44, 10.74], [5.856, 7.396, 12.984], [0.309, 2.848, 9.604], [8.124, 0.929, 5.384], [9.116, 7.423, 11.176], [0.755, 2.651, 19.186], [0.456, 1.934, 23.036], [0.457, 7.189, 23.034], [5.709, 3.087, 23.458], [10.314, 9.237, 17.354], [5.563, 6.223, 16.558], [9.21, 8.338, 23.459], [9.207, 9.774, 21.931], [7.459, 0.165, 19.13], [4.19, 3.674, 13.485], [2.201, 8.336, 23.461], [7.456, 7.19, 23.04], [7.456, 0.685, 21.45], [3.956, 0.684, 21.448], [2.206, 4.523, 21.938], [5.707, 8.338, 23.467], [9.207, 5.896, 23.408], [3.129, 7.677, 18.534], [1.261, 0.83, 17.541], [6.971, 9.891, 17.324], [4.159, 0.38, 19.287], [3.662, 3.71, 15.397], [7.45, 5.861, 19.282], [7.142, 5.566, 15.466], [7.46, 3.411, 21.643], [3.956, 5.936, 21.453], [0.46, 5.927, 21.455], [7.152, 4.39, 17.876], [0.458, 3.402, 21.646], [3.956, 7.187, 23.039], [5.704, 0.647, 23.405], [2.205, 9.772, 21.929], [2.345, 7.968, 14.833], [0.456, 8.651, 21.636], [2.209, 5.894, 23.409], [5.708, 4.527, 21.934], [3.612, 2.212, 18.548], [5.372, 3.346, 18.272], [9.82, 7.421, 15.37], [5.706, 9.775, 21.935], [9.21, 4.525, 21.937], [8.056, 3.811, 16.141], [5.617, 4.641, 19.859], [9.186, 4.826, 19.788], [0.404, 4.827, 18.785], [2.218, 10.203, 19.641], [2.204, 3.084, 23.466], [9.058, 1.169, 18.143], [3.957, 3.41, 21.648], [4.202, 4.967, 17.625], [5.755, 6.81, 18.504], [3.863, 6.11, 19.314], [5.28, 8.141, 15.966], [9.205, 0.644, 23.403], [3.957, 8.658, 21.65], [0.456, 0.677, 21.451], [9.849, 4.045, 17.081], [9.204, 9.92, 19.888], [7.455, 5.937, 21.455], [0.582, 6.541, 17.803], [9.836, 0.57, 16.353], [9.207, 3.086, 23.463], [5.705, 5.896, 23.407], [5.461, 3.232, 16.224], [7.457, 1.941, 23.032], [0.267, 0.673, 19.354], [7.456, 8.658, 21.648], [2.205, 0.642, 23.402], [3.955, 1.937, 23.034], [7.406, 0.821, 14.07], [2.243, 4.896, 19.714], [6.053, 1.619, 19.018], [4.1, 5.813, 15.225], [0.29, 8.868, 13.998], [8.362, 7.034, 18.036], [4.284, 10.157, 17.298], [0.355, 2.112, 15.184], [9.404, 4.321, 14.672], [6.217, 4.808, 12.254], [5.717, 9.741, 19.833], [8.146, 1.861, 15.641], [9.775, 7.538, 17.17], [9.055, 10.126, 14.752], [0.469, 3.915, 15.614], [1.981, 2.39, 17.952], [2.086, 8.974, 17.246], [1.915, 3.66, 16.805], [4.367, 8.664, 13.782], [1.255, 10.276, 15.387], [2.965, 6.393, 12.744], [8.71, 6.189, 14.06], [2.578, 6.254, 14.436]]}, "run_times": ["melt and quench of 2 cells with the learned potential PET-MAD, 64 runs (164 atoms): 1,967 to 5,320 s each on 4 vCPUs (AMD EPYC, Intel Xeon).", "r²SCAN relaxation, 128 runs (164 atoms): 101 to 835 s each on 16 vCPUs (AMD EPYC, Intel Xeon).", "HSE06 single point, 4 runs (164 atoms): 487 to 615 s each on 16 vCPUs (AMD EPYC)."]}